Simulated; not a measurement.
{"formula": "ZnInSnCl5", "space_group": "C2/c", "property": "vacancy", "of": {"defect": "Sn vacancy", "charge": 0}, "method": {"name": "r²SCAN+rVV10 supercell, relaxed in a fixed cell", "program": "dft", "known_error": "In 25 pure metals the vacancy's energy was 0.3 eV from the measured one on average and up to 1.1 eV off, and five vacancies other than O's in compounds with a gap were 0.2 to 1.1 eV too low; no alloy or metallic compound was checked, and of magnetic compounds only two oxides, whose O vacancies were 0.3 and 0.9 eV too high."}, "notes": ["Only the neutral defect was calculated, though in a crystal with a gap a charged one may cost less.", "The values leave out spin–orbit coupling.", "The remaining notes are on the crystal's structure and ground state.", "The gap of a halide in r²SCAN+rVV10 is typically 25 to 35% too narrow, by our tests."], "values": {"formation_energy_with_its_atom_put_in_its_element_eV": null, "element_as": null, "change_of_net_moment_muB": null}, "structure": {"cell": {"a": 8.878, "b": 12.123, "c": 9.565, "beta": 114.18}, "sites": [["Zn", "4e", 0, 0.3166, 0.25], ["In", "4e", 0, 0.6495, 0.25], ["Sn", "4a", 0, 0, 0], ["Cl", "4e", 0, 0.8918, 0.25], ["Cl", "8f", 0.1284, 0.2115, 0.1351], ["Cl", "8f", 0.1749, 0.4215, 0.4473]], "relaxed_in": "r²SCAN+rVV10", "starting_structure": "a calculated one from the Alexandria database"}, "ground_state": {"method": "r²SCAN+rVV10", "program": "dft", "energy_above_hull_meV_per_atom": 75, "magnetic_order": "none"}, "notes_on_the_results": {"notes": ["Its energy isn't settled. Of the 43 atoms over 5.1 Å away, it moves 14 by more than the 0.5 Å that is allowed. The largest such move is Cl's 1.49 Å, so the supercell may be too small for it, or the crystal unstable. The crystal itself has a lower form, into which the defect lets it relax. With the atom put back, the supercell of 64 atoms relaxes to 10 meV per atom under the crystal, or 0.61 eV in all. There Sn has moved furthest, by 1.76 Å, and to within 0.1 Å the space group is P1. In a supercell of 64 atoms that repeats every 12.1 Å, the calculation gave 0.22 eV for the vacancy, against grey Sn (space group Fd-3m). The vacancy is set against the supercell relaxed without it, which lies 0.61 eV under the undistorted crystal. A lone vacancy's energy in this crystal may be very different, so nothing here counts as a value. A learned potential (PET-OMat) finds the crystal itself ready to distort, as DFT does, so DFT started from the undistorted crystal. There was no general search for other minima, and one may be lower. Four further starting structures for DFT had a new bond between two of the vacancy's anions. One of those gave the lowest form, though those anions moved apart again. Its lead over the other forms may include the crystal's own gain."]}, "run_times": {"this_property": ["The learned potential PET-OMat, relaxations of a supercell with a vacancy (63 atoms, 1 defect position): 82 s on 16 vCPUs (AMD EPYC).", "r²SCAN+rVV10 relaxation in a fixed cell, 8 runs (4 k-points): from 19 s (63 atoms, spin-polarised, 2 steps) to 2.2 min (64 atoms, 21 steps) on 16 vCPUs (AMD EPYC), summing to 9.1 min.", "r²SCAN+rVV10 single point, 15 runs: from 17 s (16 atoms, 4×4×4 k-mesh) to 77 s (63 atoms, 16 k-points) on 16 vCPUs, summing to 9.4 min.", "r²SCAN+rVV10 single point (16 atoms, 16 k-points): 9 s on 4 vCPUs (AMD EPYC).", "Together these used 5.3 vCPU-hours.", "Its runs, timed or not, include those on the perfect crystal, but not any shared ones behind its element's energy."]}}